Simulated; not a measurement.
{"material": "Ni(001) on ZrSiO₄(101) (zircon structure)", "family": "metal films on oxides and halides", "design": {"metal": "Ni(001)", "substrate": "ZrSiO4(101)"}, "interface": "Ni(001) on ZrSiO₄(101) (zircon structure)", "metal_structure": "fcc", "model": "A clean film on a clean face, at 0 K. It is strained to a common cell with at least six of its atoms to a layer, and never to a smaller one or a multiple of that, even where the two lattices match, so it usually meets the face at many different sites. The work of adhesion is the work to part them, or twice the metal's surface energy if that is less. The contact angle follows from it by the Young–Dupré equation.", "method": "r²SCAN+rVV10 with PAW at 450 eV, in the DFT code. The learned potential PET-MAD searched for the face's reconstruction and the film's placing, and DFT relaxed the lowest that it found, with the ceramic's lower half held and the film's outer layers rigid. There is no dipole correction. Each material's crystal and surface energy, and an insulator's band edges, were calculated once beforehand, and aren't among this design's timed runs.", "check_against_measurements": {"summary": "The work of adhesion was compared with published wetting, mostly read at second hand (Harding 1970, Ogino 1973, Li 1992, Gladkikh 2015, and others). Nearly all is of liquid drops, whose works were divided by 0.78, the median ratio of the liquids' measured tensions to the calculated surface energies. On 46 pairs, changes were 0.73 J/m² off, against 0.84 for predicting none, but changes of substrate alone were no better than predicting none, and Fe, Co and Ni on silica came out about 1 J/m² too low. So the least change is supported only for a change of metal. A single contact angle, fitted to all pairs, does better, at 0.60. Pairs that reacted in the laboratory were left out, though some are allowed here, such as Ti on MgO. The angle was not scored, and the height and the barrier are unchecked. Three pairs that were found later, on Y₂O₃ and BaTiO₃, were missed by 0.4 to 0.6 J/m², and leave those figures nearly as they are. Only 16 of the listed crystals were compared, so the rest are unchecked, as are films of Sb, Bi and compounds.", "properties": {"work of adhesion": {"bar": "missed, with an error in a change of 0.73 J/m² where at most 0.45 was allowed, and 73% of signs right where 80% were needed", "least_change_taken_as_resolved": "0.8 J/m²"}}, "failed": {"a work of adhesion's change between two substrates": "an error in a change of 0.68 J/m², against a bar of 0.45 and 0.60 for predicting no change"}}, "warnings": ["The pair was screened for reactions by a potential with no spin, which can miss this metal's."], "work_of_adhesion_J_per_m2": 1.53, "work_to_part_J_per_m2": 1.53, "work_to_part_before_sides_relax_J_per_m2": 2.16, "work_to_part_by_PET_MAD_J_per_m2": 1.17, "given_back_as_sides_relax_J_per_m2": {"film": 0.34, "ceramic": 0.29}, "contact_angle_degrees": 118, "metal_surface_energy_J_per_m2": 2.91, "ceramic_surface_energy_mean_of_both_faces_J_per_m2": 1.92, "first_layer_above_highest_ceramic_atom_angstrom": 1.9, "first_layer_to_nearest_ceramic_atom": {"Ni–Zr": {"least_angstrom": 2.43, "mean_angstrom": 2.93, "film_atoms": 15, "film_atoms_near_the_least": 5, "near_means_within_angstrom": 0.35}, "Ni–O": {"least_angstrom": 2.02, "mean_angstrom": 2.44, "film_atoms": 15, "film_atoms_near_the_least": 9, "near_means_within_angstrom": 0.35}, "Ni–Si": {"least_angstrom": 2.88, "mean_angstrom": 3.53, "film_atoms": 15, "film_atoms_near_the_least": 5, "near_means_within_angstrom": 0.35}}, "in_the_top_angstrom_of_a_cell_of_the_bare_face": "4 O, 1 Zr and 1 Si", "area_angstrom2": 88.3, "film_principal_strains": [0.0213, -0.0401], "angle_as_laid_between_film_shortest_in_plane_bond_and_face_shortest_repeat_degrees": 8.6, "k_mesh": [5, 2, 1], "electron_barrier_with_HSE06_edges_eV": 2.82, "ceramic_HSE06_gap_on_its_mesh_eV": 6.51, "barrier_range_over_the_middle_atoms_eV": 0.87, "barrier_definition": "The bulk's HSE06 conduction edge, lined up on the electrostatic potential at the slab's middle atoms, less the slab's r²SCAN+rVV10 Fermi level. The range is the span of those atoms' line-ups. That span is between single sites of a thin, relaxed slab, and isn't the mean's error. In 173 test designs the innermost atoms alone moved the mean by at most about 0.25 eV.", "bulk_HSE06_and_r2SCAN_edges_seconds_on_16_CPUs": 24, "structure_relaxed_by_PET_MAD": {"cell_angstrom": [[5.548, 0.0, 0.0], [0.709, 15.924, 0.0], [0.0, 0.0, 25.563]], "elements": ["Zr", "Zr", "Zr", "O", "O", "O", "O", "O", "O", "O", "O", "O", "O", "O", "O", "Si", "Si", "Si", "Si", "Si", "Si", "O", "O", "O", "O", "O", "O", "O", "O", "O", "O", "O", "O", "Zr", "Zr", "Zr", "Zr", "Zr", "Zr", "O", "O", "O", "O", "O", "O", "O", "O", "O", "O", "O", "O", "Si", "Si", "Si", "Si", "Si", "Si", "O", "O", "O", "O", "O", "O", "O", "O", "O", "O", "O", "O", "Zr", "Zr", "Zr", "Ni", "Ni", "Ni", "Ni", "Ni", "Ni", "Ni", "Ni", "Ni", "Ni", "Ni", "Ni", "Ni", "Ni", "Ni", "Ni", "Ni", "Ni", "Ni", "Ni", "Ni", "Ni", "Ni", "Ni", "Ni", "Ni", "Ni", "Ni", "Ni", "Ni", "Ni", "Ni", "Ni", "Ni", "Ni", "Ni", "Ni", "Ni", "Ni", "Ni", "Ni", "Ni", "Ni", "Ni", "Ni", "Ni", "Ni", "Ni", "Ni", "Ni", "Ni", "Ni", "Ni", "Ni", "Ni", "Ni", "Ni", "Ni", "Ni", "Ni"], "positions_angstrom": [[0.808, 1.458, 5.588], [4.743, 6.766, 5.588], [3.13, 12.074, 5.588], [1.8, 3.21, 5.5], [5.735, 8.518, 5.5], [4.122, 13.826, 5.5], [3.356, 5.307, 5.5], [1.743, 10.615, 5.5], [5.678, 15.923, 5.5], [4.733, 2.661, 5.89], [3.12, 7.969, 5.89], [1.507, 13.277, 5.89], [2.374, 0.297, 6.271], [0.762, 5.605, 6.271], [4.696, 10.913, 6.271], [2.102, 4.612, 6.243], [0.489, 9.92, 6.243], [4.424, 15.228, 6.243], [4.793, 2.616, 7.475], [3.18, 7.924, 7.475], [1.567, 13.232, 7.475], [0.576, 1.629, 7.636], [4.51, 6.937, 7.636], [2.898, 12.245, 7.636], [2.226, 4.519, 7.909], [0.613, 9.827, 7.909], [4.548, 15.135, 7.909], [3.516, 2.037, 8.271], [1.903, 7.345, 8.271], [5.838, 12.653, 8.271], [4.976, 4.005, 8.271], [3.363, 9.313, 8.271], [1.75, 14.621, 8.271], [2.096, 0.502, 8.592], [0.483, 5.81, 8.592], [4.418, 11.118, 8.592], [3.2, 3.789, 9.644], [1.598, 9.102, 9.644], [5.524, 14.416, 9.651], [0.356, 0.274, 10.11], [4.272, 5.575, 10.056], [2.65, 10.9, 9.998], [1.802, 2.251, 10.032], [5.759, 7.543, 10.105], [4.119, 12.866, 10.018], [1.445, 5.092, 10.352], [5.385, 10.365, 10.351], [3.792, 15.712, 10.364], [4.731, 2.646, 10.676], [3.145, 7.965, 10.685], [1.5, 13.296, 10.634], [0.524, 1.703, 10.866], [4.444, 6.969, 10.864], [2.803, 12.31, 10.779], [1.564, 4.962, 11.981], [5.565, 10.3, 11.978], [3.951, 15.57, 11.99], [2.847, 3.955, 11.938], [1.396, 9.414, 11.956], [5.219, 14.557, 11.954], [0.654, 1.76, 12.483], [4.477, 6.873, 12.483], [2.849, 12.226, 12.381], [0.245, 4.409, 12.749], [4.451, 9.521, 12.858], [2.652, 15.037, 12.811], [3.607, 0.997, 12.802], [1.887, 6.298, 12.845], [5.625, 11.733, 12.737], [4.392, 2.896, 12.767], [2.817, 8.182, 12.786], [1.235, 13.483, 12.771], [6.858, 12.827, 15.148], [4.802, 11.838, 14.571], [7.752, 10.647, 14.918], [5.692, 14.862, 14.971], [9.08, 13.769, 14.919], [7.153, 17.97, 14.575], [4.581, 16.965, 14.735], [7.89, 15.752, 14.666], [6.223, 20.288, 14.697], [9.263, 19.236, 14.955], [7.282, 23.502, 14.937], [5.195, 22.454, 14.578], [8.467, 21.483, 14.709], [5.994, 25.426, 14.689], [9.454, 24.424, 15.152], [8.489, 12.239, 16.609], [6.091, 11.16, 16.574], [3.911, 10.173, 16.587], [7.428, 14.438, 16.654], [5.108, 13.308, 16.638], [8.602, 17.557, 16.526], [6.384, 16.54, 16.493], [4.09, 15.467, 16.584], [7.632, 19.712, 16.554], [5.417, 18.64, 16.459], [8.873, 22.83, 16.655], [6.638, 21.814, 16.536], [4.445, 20.81, 16.496], [7.798, 25.023, 16.627], [5.617, 23.912, 16.617], [6.773, 12.796, 18.33], [4.506, 11.735, 18.33], [7.788, 10.673, 18.33], [5.758, 14.92, 18.33], [9.039, 13.858, 18.33], [7.009, 18.104, 18.33], [4.743, 17.043, 18.33], [8.024, 15.981, 18.33], [5.994, 20.228, 18.33], [9.275, 19.166, 18.33], [7.245, 23.412, 18.33], [4.979, 22.351, 18.33], [8.26, 21.289, 18.33], [6.23, 25.536, 18.33], [9.512, 24.474, 18.33], [8.413, 12.266, 20.064], [6.147, 11.204, 20.064], [3.881, 10.142, 20.064], [7.398, 14.389, 20.064], [5.132, 13.327, 20.064], [8.65, 17.574, 20.064], [6.383, 16.512, 20.064], [4.117, 15.45, 20.064], [7.635, 19.697, 20.064], [5.368, 18.635, 20.064], [8.886, 22.882, 20.064], [6.62, 21.82, 20.064], [4.353, 20.758, 20.064], [7.871, 25.005, 20.064], [5.605, 23.943, 20.064]]}, "structure_relaxed_by_DFT": {"cell_angstrom": [[5.548, 0.0, 0.0], [0.709, 15.924, 0.0], [0.0, 0.0, 25.563]], "elements": ["Zr", "Zr", "Zr", "O", "O", "O", "O", "O", "O", "O", "O", "O", "O", "O", "O", "Si", "Si", "Si", "Si", "Si", "Si", "O", "O", "O", "O", "O", "O", "O", "O", "O", "O", "O", "O", "Zr", "Zr", "Zr", "Zr", "Zr", "Zr", "O", "O", "O", "O", "O", "O", "O", "O", "O", "O", "O", "O", "Si", "Si", "Si", "Si", "Si", "Si", "O", "O", "O", "O", "O", "O", "O", "O", "O", "O", "O", "O", "Zr", "Zr", "Zr", "Ni", "Ni", "Ni", "Ni", "Ni", "Ni", "Ni", "Ni", "Ni", "Ni", "Ni", "Ni", "Ni", "Ni", "Ni", "Ni", "Ni", "Ni", "Ni", "Ni", "Ni", "Ni", "Ni", "Ni", "Ni", "Ni", "Ni", "Ni", "Ni", "Ni", "Ni", "Ni", "Ni", "Ni", "Ni", "Ni", "Ni", "Ni", "Ni", "Ni", "Ni", "Ni", "Ni", "Ni", "Ni", "Ni", "Ni", "Ni", "Ni", "Ni", "Ni", "Ni", "Ni", "Ni", "Ni", "Ni", "Ni", "Ni", "Ni", "Ni"], "positions_angstrom": [[0.808, 1.458, 5.588], [4.743, 6.766, 5.588], [3.13, 12.074, 5.588], [1.8, 3.21, 5.5], [5.735, 8.518, 5.5], [4.122, 13.826, 5.5], [3.356, 5.307, 5.5], [1.743, 10.615, 5.5], [5.678, 15.923, 5.5], [4.733, 2.661, 5.89], [3.12, 7.969, 5.89], [1.507, 13.277, 5.89], [2.374, 0.297, 6.271], [0.762, 5.605, 6.271], [4.696, 10.913, 6.271], [2.102, 4.612, 6.243], [0.489, 9.92, 6.243], [4.424, 15.228, 6.243], [4.793, 2.616, 7.475], [3.18, 7.924, 7.475], [1.567, 13.232, 7.475], [0.576, 1.629, 7.636], [4.51, 6.937, 7.636], [2.898, 12.245, 7.636], [2.226, 4.519, 7.909], [0.613, 9.827, 7.909], [4.548, 15.135, 7.909], [3.516, 2.037, 8.271], [1.903, 7.345, 8.271], [5.838, 12.653, 8.271], [4.976, 4.005, 8.271], [3.363, 9.313, 8.271], [1.75, 14.621, 8.271], [2.096, 0.502, 8.592], [0.483, 5.81, 8.592], [4.418, 11.118, 8.592], [3.199, 3.791, 9.647], [1.603, 9.093, 9.642], [5.541, 14.407, 9.66], [0.355, 0.284, 10.085], [4.268, 5.577, 10.035], [2.652, 10.902, 9.966], [1.8, 2.246, 10.02], [5.753, 7.537, 10.094], [4.143, 12.846, 10.031], [1.436, 5.106, 10.335], [5.386, 10.345, 10.306], [3.774, 15.671, 10.377], [4.726, 2.647, 10.648], [3.14, 7.96, 10.662], [1.54, 13.308, 10.623], [0.517, 1.708, 10.855], [4.433, 6.966, 10.852], [2.814, 12.295, 10.774], [1.543, 4.977, 11.971], [5.565, 10.29, 11.928], [3.996, 15.541, 12.001], [2.835, 3.974, 11.901], [1.404, 9.415, 11.904], [5.304, 14.577, 11.922], [0.644, 1.75, 12.472], [4.454, 6.854, 12.468], [2.835, 12.154, 12.374], [0.226, 4.398, 12.717], [4.452, 9.511, 12.793], [2.805, 14.891, 12.918], [3.6, 0.998, 12.769], [1.859, 6.315, 12.839], [5.612, 11.741, 12.636], [4.36, 2.903, 12.748], [2.82, 8.192, 12.781], [1.254, 13.435, 12.787], [6.841, 12.823, 15.173], [4.842, 11.832, 14.506], [7.698, 10.641, 14.886], [5.745, 14.867, 15.004], [9.093, 13.783, 14.798], [7.136, 18.032, 14.557], [4.666, 16.997, 14.753], [7.927, 15.856, 14.734], [6.099, 20.29, 14.725], [9.323, 19.209, 14.999], [7.296, 23.461, 14.926], [5.13, 22.484, 14.563], [8.432, 21.378, 14.743], [6.016, 25.39, 14.672], [9.444, 24.46, 15.159], [8.509, 12.254, 16.577], [6.093, 11.163, 16.593], [3.916, 10.185, 16.574], [7.458, 14.431, 16.64], [5.089, 13.315, 16.616], [8.613, 17.551, 16.528], [6.397, 16.533, 16.526], [4.106, 15.465, 16.58], [7.638, 19.711, 16.536], [5.442, 18.637, 16.504], [8.892, 22.834, 16.633], [6.645, 21.818, 16.549], [4.448, 20.81, 16.536], [7.787, 25.013, 16.607], [5.616, 23.912, 16.61], [6.784, 12.797, 18.349], [4.518, 11.735, 18.349], [7.8, 10.673, 18.349], [5.77, 14.92, 18.349], [9.051, 13.858, 18.349], [7.021, 18.105, 18.349], [4.754, 17.043, 18.349], [8.036, 15.981, 18.349], [6.006, 20.228, 18.349], [9.287, 19.166, 18.349], [7.257, 23.413, 18.349], [4.991, 22.351, 18.349], [8.272, 21.289, 18.349], [6.242, 25.536, 18.349], [9.524, 24.474, 18.349], [8.425, 12.266, 20.082], [6.159, 11.204, 20.082], [3.893, 10.143, 20.082], [7.41, 14.389, 20.082], [5.144, 13.327, 20.082], [8.662, 17.574, 20.082], [6.395, 16.512, 20.082], [4.129, 15.451, 20.082], [7.647, 19.697, 20.082], [5.38, 18.635, 20.082], [8.898, 22.882, 20.082], [6.632, 21.82, 20.082], [4.365, 20.759, 20.082], [7.883, 25.005, 20.082], [5.617, 23.943, 20.082]]}, "run_times": ["search of a film's placings with PET-MAD (132 atoms): 143 s on 16 vCPUs (AMD EPYC).", "r²SCAN+rVV10 relaxation of a slab (132 atoms): 491 s on 60 vCPUs (AMD EPYC).", "r²SCAN+rVV10 relaxation of a slab, 4 runs (60 to 72 atoms): 88 to 2,920 s each on 16 vCPUs (AMD EPYC, Intel Xeon).", "r²SCAN+rVV10 levels of a slab (132 atoms): 107 s on 60 vCPUs (AMD EPYC)."]}